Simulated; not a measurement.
{"formula": "Zr2MnIr2CuAl2", "space_group": "P-4m2", "property": "relaxed structure and formation energy", "method": {"name": "r²SCAN", "program": "dft", "known_error": "On magnetic metals in our tests, it missed measured formation enthalpies by 0.08 eV per atom and volumes by 2% on average. Its competing phases and elements may have used any of our builds. Put on one zero, their energies agreed within 0.13 meV per atom in nine of ten, but about one magnetic run in fifty ended in another state."}, "notes": ["A learned potential took the relaxation's first steps, and DFT finished it. No distortion of lower symmetry was looked for, except any that an order of spins or orbitals brings, so the crystal may be unstable against one.", "The values with spin–orbit coupling rest on a further run, with no atom moved and the spins started along c. All the others leave it out.", "The hull is built from a list of measured and predicted phases of these elements, in the same method. Most of those were relaxed by a learned potential and then loosely by DFT, which in a few left the potential's cell as it was.", "In our tests the cohesive energies of 22 transition metals missed by 0.4 eV per atom on average, and a compound carries its elements' errors in proportion.", "The states at the Fermi level are averaged over about 0.1 eV.", "A label such as Ir1 counts that element's sites, in the structure's order.", "Our list of phases has no other structure of this formula, so none was compared.", "r²SCAN can give a metal moments that are too large, or that the real one lacks, and can choose the wrong order."], "values": {"formation_energy_eV_per_atom": -0.714, "energy_above_hull_meV_per_atom": 76, "cohesive_energy_eV_per_atom": 5.71, "band_gap_eV": 0.0, "states_at_fermi_level_per_eV_per_atom": 0.48, "unenhanced_sommerfeld_coefficient_mJ_per_K2_per_mol_of_atoms": 1.14, "density_g_per_cm3": 9.74, "volume_Å3_per_atom": 15.75, "magnetic_order": "antiferromagnetic", "kind_of_order_is_decided_in_this_method": true, "net_moment_μB_per_formula_unit": 0.0, "formation_energy_with_spin_orbit_eV_per_atom": -0.709, "band_gap_with_spin_orbit_eV": 0.0, "states_at_fermi_level_with_spin_orbit_per_eV_per_atom": 0.46, "dimensions_of_bonding": 3, "is_polar": false, "nearest_neighbours_Å": {"Cu–Al": 2.72, "Ir–Al": 2.72, "Zr–Ir": 2.72, "Zr–Mn": 2.75}, "neighbours": {"Zr": "4 Ir (2 at 2.72 and 2 at 2.75 Å), 2 Cu at 2.72 Å, 2 Mn at 2.75 Å and 6 Al (1 at 3.12, 4 at 3.15 and 1 at 3.23 Å)", "Mn": "4 Zr at 2.75 Å, 4 Al at 2.75 Å and 6 Ir (4 at 3.15 and 2 at 3.17 Å)", "Ir1": "4 Zr at 2.75 Å, 4 Al at 2.75 Å, 4 Mn at 3.15 Å and 2 Cu at 3.17 Å", "Ir2": "4 Al at 2.72 Å, 4 Zr at 2.72 Å, 4 Cu at 3.15 Å and 2 Mn at 3.17 Å", "Cu": "4 Al at 2.72 Å, 4 Zr at 2.72 Å and 6 Ir (4 at 3.15 and 2 at 3.17 Å)", "Al": "4 Ir (2 at 2.72 and 2 at 2.75 Å), 2 Cu at 2.72 Å, 2 Mn at 2.75 Å and 6 Zr (1 at 3.12, 4 at 3.15 and 1 at 3.23 Å)"}, "lowest_mixture_of_other_formulas": [{"formula": "ZrIrAl", "space_group": "Pnma", "share_of_atoms": 0.75, "formation_energy_eV_per_atom": -1.024, "structure_is_from": "Alexandria"}, {"formula": "Mn2Cu", "space_group": "I4/mmm", "share_of_atoms": 0.161, "formation_energy_eV_per_atom": -0.118, "structure_is_from": "our own calculations"}, {"formula": "MnCu4", "space_group": "I4/m", "share_of_atoms": 0.089, "formation_energy_eV_per_atom": -0.036, "structure_is_by_analogy": true}], "energy_above_that_mixture_meV_per_atom": 76}, "structure": {"cell": {"a": 4.455, "c": 6.349}, "sites": [["Zr", "2g", 0, 0.5, 0.2542], ["Mn", "1a", 0, 0, 0], ["Ir", "1b", 0.5, 0.5, 0], ["Ir", "1d", 0, 0, 0.5], ["Cu", "1c", 0.5, 0.5, 0.5], ["Al", "2g", 0, 0.5, 0.7452]], "relaxed_in": "r²SCAN", "before_relaxation": {"source": "a calculated one from the Open Quantum Materials Database", "space_group": "P-4m2", "cell": {"a": 4.422, "c": 6.331}, "sites": [["Zr", "2g", 0, 0.5, 0.246], ["Mn", "1a", 0, 0, 0], ["Ir", "1b", 0.5, 0.5, 0], ["Ir", "1d", 0, 0, 0.5], ["Cu", "1c", 0.5, 0.5, 0.5], ["Al", "2g", 0, 0.5, 0.7566]]}}, "notes_on_the_results": {"notes": ["The formation energy is relative to ω-Zr (lower in r²SCAN than its usual form), antiferromagnetic δ-Mn (lower in r²SCAN than its usual form), fcc Ir, fcc Cu and fcc Al."]}, "run_times": {"relaxation_and_ground_state": ["The learned potential PET-OMat, first guess at the structure, which DFT may not use (8 atoms): 9 s on 4 vCPUs (AMD EPYC).", "r²SCAN single point, 6 runs (spin-polarised): from 17 s (8 atoms, 72 k-points) to 50 s (16 atoms, 128 k-points, light settings) on 4 vCPUs (Intel Xeon), summing to 3.7 min.", "r²SCAN single point, 3 runs (16 atoms, spin-polarised): from 22 s (128 k-points, light settings) to 38 s (360 k-points) on 16 vCPUs (Intel Xeon), summing to 85 s.", "r²SCAN relaxation, 2 runs (spin-polarised, 5 steps): 28 s (16 atoms, 150 k-points) and 41 s (8 atoms, 294 k-points) on 16 vCPUs (Intel Xeon).", "r²SCAN single point with band energies (16 atoms, 360 k-points, bands at 100 k-points, spin-polarised): 44 s on 16 vCPUs (AMD EPYC).", "r²SCAN single point with density of states (16 atoms, 5×5×5 k-mesh, 10×10×10 k-mesh for the density of states, spin-polarised): 30 s on 16 vCPUs (Intel Xeon).", "r²SCAN+SOC single point with density of states (16 atoms, 5×5×5 k-mesh, 10×10×10 k-mesh for the density of states): 67 s on 16 vCPUs (Intel Xeon).", "Together these used 94 vCPU-minutes."]}}